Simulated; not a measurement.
{"material": "amorphous La₀.₆Lu₀.₄O₁.₅ on monolayer MoS₂", "family": "amorphous insulators on monolayer channels", "design": {"channel": "MoS2", "host": "La", "guest": "Lu", "share": 0.4, "nitrogen": 0}, "what": "one periodic stack of amorphous La₀.₆Lu₀.₄O₁.₅ and monolayer MoS₂, with two interfaces", "formula": "La24Lu16Mo12H8O64S24", "method": "A stack is periodic, with one perfect trigonal prismatic sheet of 12 formula units between the two faces of a film of the insulator. The film was melted and quenched alone by the learned potential PET-MAD, with every mass set to 25 u, and four hydrogens on each face, which extra anions balance (two H₂O in an oxide). Restraints kept it within 21 Å, the anions apart, and each hydrogen on an anion near its face. That potential, with D3's dispersion, laid the sheet on the film and set the stack's height. Then r²SCAN+rVV10 relaxed its atoms for up to about eight steps at Γ, and r²SCAN at one other k-point lined up the sheet and the film's middle by the potentials at their atoms. The insulator's edges are medians over 6 cells of the glass alone, which PET-MAD quenched and r²SCAN relaxed. They are from PBE0 with 1/ε∞ of exact exchange, in one snapshot of PET-MAD's zero-point and 300 K vibrations. The sheet is cut from the 2H crystal, as r²SCAN+rVV10 relaxes that. Its edges are the free sheet's in HSE06, each moved as spin–orbit coupling moves r²SCAN's. The code is our DFT code, but for the crystal, the spin–orbit shifts and the glass's ε∞, which are VASP's.", "check_against_measurements": {"summary": "This method failed its check, against 20 barriers for holes by photoemission on MoS₂ and WS₂ of one or more layers. A change of insulator was 1.31 eV off (root mean square), where 0.5 was allowed and predicting no change gives 1.28. The values were 1.0 eV off, and the worst, one each of TiO₂ and ZnO, 2.5 eV. Three changes of channel on silica were 0.95 eV off, against 0.57. Six conduction edges by internal photoemission were from 0.4 eV too low to 1.4 eV too high. These figures are from before hydrogen was tethered to the anions in the melt. The channel's gap, which the barrier for electrons subtracts, is unchecked, as are the density, the permittivity and the bonds.", "properties": {}}, "caveats": ["The barriers rest on the dipoles of the film's faces, which the potential and the assumed amount of hydrogen set, and the standard errors leave that out. The potential feels no long-range field, and nothing keeps a film unpolarised. So a stack's barriers are for the film's middle, between faces whose own can differ by 2 eV. An insulator that is grown on a sheet may meet it quite differently, and its screening of the sheet's gap isn't included.", "A stack has a gap if r²SCAN gives it over 0.3 eV at its one k-point. The others are averaged in, and the mean is unsound if they are the majority.", "By our own rule, a cell is partly crystallised if its cations' strongest Bragg peak is over half a perfect crystal's. Glassy ones have 0.15 to 0.4 of it, and some lie between.", "The hybrid's gaps of these glasses can miss those of real films by about 2 eV either way. Silica's is 9.9 eV against a measured 8.9 (Afanas'ev and Stesmans, 2000).", "The quick quench leaves defects in some films, such as molecules of water, or silicon with under four anions."], "this_stack": {"electron_barrier_ev": 4.097, "hole_barrier_ev": -0.94, "r2scan_gap_at_one_k_point_ev": 0.12}, "mean_of_all_stacks": {"electron_barrier_ev": 3.672, "hole_barrier_ev": -0.515, "percent_with_a_gap": 87.5}, "partly_crystallised": false, "strongest_bragg_peak_of_the_cations": 0.447, "closest_pair_across_without_hydrogen": {"atoms": "S–O", "angstrom": 2.93}, "hydrogens_on_no_anion": 0, "oxygens_with_two_or_more_hydrogens": 1, "quench_ps": 15.0, "structure_from_learned_potential": {"lattice_angstrom": [[11.0, 0.0, 0.0], [-5.5, 9.526, 0.0], [0.0, 0.0, 23.975]], "sites_fractional": [["Mo", 0.1874, 0.6636, 0.052], ["S", 0.8558, 0.3306, 0.9903], ["S", 0.8535, 0.3312, 0.1158], ["Mo", 0.3542, 0.9982, 0.0533], ["S", 0.0206, 0.6635, 0.9865], ["S", 0.0228, 0.6651, 0.1161], ["Mo", 0.1858, 0.1645, 0.0537], ["S", 0.8533, 0.8311, 0.9865], ["S", 0.8568, 0.834, 0.1151], ["Mo", 0.3522, 0.4981, 0.0537], ["S", 0.0225, 0.1657, 0.987], ["S", 0.0174, 0.163, 0.1173], ["Mo", 0.5194, 0.8312, 0.0521], ["S", 0.1884, 0.4978, 0.9874], ["S", 0.1857, 0.4991, 0.1181], ["Mo", 0.5207, 0.3314, 0.0547], ["S", 0.1886, 0.0, 0.9881], ["S", 0.1857, 0.9963, 0.1178], ["Mo", 0.6864, 0.6647, 0.0526], ["S", 0.3546, 0.3316, 0.99], ["S", 0.3524, 0.3314, 0.1194], ["Mo", 0.8544, 0.9994, 0.0511], ["S", 0.5187, 0.6635, 0.9878], ["S", 0.5193, 0.6664, 0.1174], ["Mo", 0.6844, 0.1632, 0.053], ["S", 0.3536, 0.8318, 0.9875], ["S", 0.3534, 0.8305, 0.1173], ["Mo", 0.8544, 0.4996, 0.0525], ["S", 0.5192, 0.1657, 0.9887], ["S", 0.5201, 0.1643, 0.1188], ["Mo", 0.0215, 0.8306, 0.0513], ["S", 0.6856, 0.4971, 0.9888], ["S", 0.6892, 0.5005, 0.1184], ["Mo", 0.0233, 0.3314, 0.0528], ["S", 0.6858, 0.9985, 0.987], ["S", 0.6876, 0.9975, 0.1167], ["O", 0.3122, 0.4993, 0.7616], ["O", 0.4342, 0.5286, 0.4215], ["O", 0.824, 0.3364, 0.4565], ["O", 0.7963, 0.8913, 0.5631], ["O", 0.6049, 0.0255, 0.4961], ["La", 0.2213, 0.761, 0.4591], ["O", 0.7093, 0.7626, 0.2294], ["O", 0.5008, 0.3991, 0.6894], ["Lu", 0.8877, 0.6869, 0.6989], ["O", 0.7756, 0.1069, 0.2852], ["Lu", 0.2948, 0.3276, 0.2737], ["La", 0.9196, 0.5315, 0.8242], ["O", 0.9338, 0.1229, 0.4175], ["O", 0.6288, 0.776, 0.7264], ["O", 0.557, 0.157, 0.7767], ["La", 0.976, 0.9355, 0.2434], ["Lu", 0.3079, 0.4927, 0.5035], ["La", 0.0491, 0.6339, 0.3015], ["O", 0.7036, 0.3201, 0.6149], ["O", 0.0231, 0.685, 0.3991], ["O", 0.7472, 0.6487, 0.6339], ["O", 0.0398, 0.9445, 0.489], ["Lu", 0.1069, 0.3155, 0.6132], ["O", 0.2027, 0.492, 0.2656], ["O", 0.3741, 0.0041, 0.6645], ["O", 0.9389, 0.3961, 0.3506], ["La", 0.6772, 0.2629, 0.289], ["O", 0.4667, 0.514, 0.3019], ["La", 0.5876, 0.9027, 0.2485], ["O", 0.3503, 0.7071, 0.5227], ["O", 0.3402, 0.0849, 0.4288], ["La", 0.1783, 0.0317, 0.6694], ["O", 0.1062, 0.8945, 0.3097], ["La", 0.7137, 0.1152, 0.8289], ["O", 0.8403, 0.6795, 0.7898], ["O", 0.294, 0.938, 0.5469], ["La", 0.5705, 0.4364, 0.5904], ["O", 0.4977, 0.0434, 0.2557], ["O", 0.9475, 0.7063, 0.2298], ["O", 0.0665, 0.2993, 0.7018], ["O", 0.5322, 0.5996, 0.5334], ["La", 0.4555, 0.5856, 0.6807], ["Lu", 0.9943, 0.2786, 0.2894], ["O", 0.7639, 0.5013, 0.3129], ["Lu", 0.6817, 0.6549, 0.3126], ["Lu", 0.3679, 0.3091, 0.3993], ["O", 0.7179, 0.0673, 0.7209], ["La", 0.2352, 0.738, 0.6048], ["O", 0.9333, 0.9085, 0.714], ["O", 0.2283, 0.1441, 0.755], ["Lu", 0.027, 0.3495, 0.4224], ["La", 0.7768, 0.9456, 0.6534], ["Lu", 0.1342, 0.5228, 0.7261], ["O", 0.5901, 0.4325, 0.8585], ["O", 0.9176, 0.3194, 0.7938], ["O", 0.2072, 0.5518, 0.4296], ["Lu", 0.8181, 0.4964, 0.4006], ["La", 0.8972, 0.4216, 0.5481], ["O", 0.934, 0.5289, 0.7273], ["La", 0.4556, 0.2934, 0.7721], ["O", 0.8458, 0.8922, 0.3222], ["O", 0.7352, 0.3246, 0.8778], ["O", 0.2815, 0.753, 0.3367], ["La", 0.829, 0.2923, 0.6889], ["O", 0.595, 0.1234, 0.3712], ["O", 0.3742, 0.2193, 0.316], ["La", 0.0852, 0.2256, 0.7917], ["La", 0.3529, 0.6274, 0.8415], ["Lu", 0.5761, 0.1917, 0.453], ["O", 0.0603, 0.6556, 0.5302], ["Lu", 0.6327, 0.6016, 0.4582], ["Lu", 0.7947, 0.8428, 0.7838], ["O", 0.1264, 0.1243, 0.5893], ["O", 0.5559, 0.7844, 0.3303], ["O", 0.0888, 0.1782, 0.2456], ["O", 0.1895, 0.3394, 0.3496], ["O", 0.2489, 0.2747, 0.4745], ["O", 0.5175, 0.8561, 0.8215], ["O", 0.8704, 0.1754, 0.6055], ["La", 0.4764, 0.9212, 0.7308], ["O", 0.5885, 0.3847, 0.4208], ["La", 0.7032, 0.9799, 0.3884], ["O", 0.0587, 0.4869, 0.6312], ["La", 0.941, 0.0911, 0.5144], ["O", 0.2796, 0.3687, 0.8582], ["O", 0.7623, 0.5486, 0.5157], ["Lu", 0.5795, 0.819, 0.5303], ["O", 0.0676, 0.354, 0.5198], ["La", 0.5299, 0.0766, 0.5867], ["La", 0.9815, 0.8883, 0.3934], ["La", 0.9186, 0.7606, 0.5567], ["O", 0.8778, 0.0355, 0.8254], ["O", 0.9167, 0.3969, 0.2409], ["O", 0.4843, 0.229, 0.5324], ["O", 0.058, 0.792, 0.6418], ["O", 0.5459, 0.8729, 0.6166], ["O", 0.7779, 0.6732, 0.3928], ["Lu", 0.3466, 0.5925, 0.3518], ["La", 0.3468, 0.9975, 0.3314], ["O", 0.698, 0.8283, 0.4559], ["O", 0.3086, 0.6987, 0.6929], ["Lu", 0.2578, 0.1009, 0.5128], ["O", 0.157, 0.6166, 0.8114], ["O", 0.3222, 0.4525, 0.6003], ["H", 0.92, 0.3949, 0.2008], ["H", 0.2109, 0.5256, 0.2279], ["H", 0.68, 0.7058, 0.1963], ["H", 0.8749, 0.6292, 0.2092], ["H", 0.2753, 0.3296, 0.8946], ["H", 0.7564, 0.3257, 0.917], ["H", 0.6421, 0.3806, 0.8721], ["H", 0.563, 0.461, 0.8919]]}, "structure_after_r2scan": {"lattice_angstrom": [[11.0, 0.0, 0.0], [-5.5, 9.526, 0.0], [0.0, 0.0, 23.975]], "sites_fractional": [["Mo", 0.2025, 0.6455, 0.0469], ["S", 0.8707, 0.3119, 0.9822], ["S", 0.8688, 0.3111, 0.1109], ["Mo", 0.369, 0.9794, 0.0476], ["S", 0.0355, 0.6449, 0.9812], ["S", 0.0365, 0.646, 0.1112], ["Mo", 0.2019, 0.145, 0.0476], ["S", 0.8688, 0.8122, 0.981], ["S", 0.8718, 0.8155, 0.111], ["Mo", 0.3683, 0.4787, 0.0475], ["S", 0.0378, 0.1466, 0.9811], ["S", 0.0343, 0.1443, 0.1118], ["Mo", 0.5352, 0.8128, 0.0465], ["S", 0.2032, 0.4799, 0.9821], ["S", 0.2017, 0.4789, 0.1127], ["Mo", 0.5363, 0.3124, 0.0484], ["S", 0.2032, 0.9798, 0.982], ["S", 0.2009, 0.9775, 0.1126], ["Mo", 0.7028, 0.6475, 0.0475], ["S", 0.3703, 0.312, 0.9834], ["S", 0.3682, 0.312, 0.1133], ["Mo", 0.8696, 0.9799, 0.0456], ["S", 0.5347, 0.6451, 0.9818], ["S", 0.5343, 0.6463, 0.1117], ["Mo", 0.7011, 0.145, 0.0466], ["S", 0.3686, 0.813, 0.9817], ["S", 0.3692, 0.8122, 0.1124], ["Mo", 0.8694, 0.4796, 0.0469], ["S", 0.5341, 0.1458, 0.9823], ["S", 0.5362, 0.1452, 0.1129], ["Mo", 0.0359, 0.8123, 0.0463], ["S", 0.7016, 0.4811, 0.9836], ["S", 0.7041, 0.4809, 0.1132], ["Mo", 0.0372, 0.3121, 0.047], ["S", 0.7015, 0.9793, 0.9808], ["S", 0.7028, 0.9792, 0.1115], ["O", 0.3098, 0.4862, 0.7578], ["O", 0.4287, 0.5354, 0.4194], ["O", 0.8119, 0.3379, 0.4567], ["O", 0.7906, 0.8859, 0.5675], ["O", 0.6026, 0.0316, 0.4989], ["La", 0.2112, 0.7655, 0.4579], ["O", 0.7153, 0.7641, 0.2252], ["O", 0.4593, 0.3824, 0.6752], ["Lu", 0.8875, 0.6902, 0.7043], ["O", 0.7815, 0.1253, 0.2891], ["Lu", 0.2952, 0.3319, 0.277], ["La", 0.9325, 0.5409, 0.828], ["O", 0.9293, 0.1243, 0.4186], ["O", 0.6102, 0.7613, 0.738], ["O", 0.6125, 0.2041, 0.7654], ["La", 0.9787, 0.9451, 0.2451], ["Lu", 0.2928, 0.4992, 0.5048], ["La", 0.0405, 0.644, 0.3055], ["O", 0.694, 0.3167, 0.6185], ["O", 0.0087, 0.6943, 0.4022], ["O", 0.743, 0.6458, 0.6397], ["O", 0.0352, 0.9451, 0.4908], ["Lu", 0.0944, 0.3137, 0.6165], ["O", 0.1848, 0.5238, 0.2737], ["O", 0.3938, 0.038, 0.6776], ["O", 0.9285, 0.404, 0.3509], ["La", 0.6747, 0.2766, 0.2949], ["O", 0.4535, 0.5361, 0.2901], ["La", 0.6096, 0.9237, 0.2528], ["O", 0.3512, 0.725, 0.5195], ["O", 0.3301, 0.0848, 0.4313], ["La", 0.1805, 0.0308, 0.6697], ["O", 0.1016, 0.9092, 0.3124], ["La", 0.7257, 0.1291, 0.8318], ["O", 0.8438, 0.6881, 0.7965], ["O", 0.2759, 0.9454, 0.5619], ["La", 0.5752, 0.4379, 0.5884], ["O", 0.501, 0.0503, 0.2562], ["O", 0.9816, 0.7294, 0.2202], ["O", 0.0586, 0.2919, 0.7038], ["O", 0.518, 0.5998, 0.5371], ["La", 0.4552, 0.5964, 0.6751], ["Lu", 0.9949, 0.2963, 0.2883], ["O", 0.7642, 0.521, 0.3129], ["Lu", 0.6692, 0.6619, 0.3127], ["Lu", 0.3602, 0.3138, 0.404], ["O", 0.7343, 0.0584, 0.7314], ["La", 0.2248, 0.7161, 0.6063], ["O", 0.9309, 0.9108, 0.7187], ["O", 0.2353, 0.1417, 0.7578], ["Lu", 0.0092, 0.3489, 0.4243], ["La", 0.7817, 0.9503, 0.6571], ["Lu", 0.1293, 0.5166, 0.7287], ["O", 0.5563, 0.4466, 0.8522], ["O", 0.9335, 0.3289, 0.8002], ["O", 0.193, 0.5487, 0.4312], ["Lu", 0.8088, 0.5064, 0.4057], ["La", 0.8853, 0.414, 0.5513], ["O", 0.9319, 0.5309, 0.7338], ["La", 0.4655, 0.2924, 0.7579], ["O", 0.834, 0.8958, 0.3175], ["O", 0.7211, 0.3434, 0.8746], ["O", 0.2711, 0.7653, 0.3516], ["La", 0.8145, 0.2885, 0.6963], ["O", 0.5851, 0.125, 0.3739], ["O", 0.3893, 0.2382, 0.3185], ["La", 0.0909, 0.2255, 0.7929], ["La", 0.3791, 0.6329, 0.8301], ["Lu", 0.5689, 0.1959, 0.4558], ["O", 0.0536, 0.6486, 0.5331], ["Lu", 0.6225, 0.6098, 0.4609], ["Lu", 0.7946, 0.8506, 0.7886], ["O", 0.1225, 0.1306, 0.5912], ["O", 0.5487, 0.7951, 0.3323], ["O", 0.0901, 0.1971, 0.2409], ["O", 0.1885, 0.3438, 0.3488], ["O", 0.2562, 0.2877, 0.4812], ["O", 0.5237, 0.8846, 0.8268], ["O", 0.8601, 0.172, 0.6076], ["La", 0.4827, 0.9239, 0.7329], ["O", 0.5798, 0.3895, 0.4233], ["La", 0.6933, 0.9869, 0.394], ["O", 0.0343, 0.4787, 0.6368], ["La", 0.9281, 0.086, 0.5172], ["O", 0.2701, 0.3777, 0.8666], ["O", 0.7603, 0.5576, 0.5136], ["Lu", 0.5738, 0.8246, 0.5349], ["O", 0.0513, 0.3476, 0.5198], ["La", 0.5178, 0.0754, 0.5913], ["La", 0.9674, 0.8949, 0.396], ["La", 0.9247, 0.7642, 0.5604], ["O", 0.8844, 0.0409, 0.8347], ["O", 0.9017, 0.4017, 0.2383], ["O", 0.4796, 0.2264, 0.5339], ["O", 0.0566, 0.789, 0.6476], ["O", 0.5405, 0.8704, 0.6236], ["O", 0.7616, 0.6806, 0.3934], ["Lu", 0.3368, 0.6026, 0.3533], ["La", 0.3461, 0.0057, 0.3339], ["O", 0.6948, 0.8373, 0.4607], ["O", 0.3053, 0.7006, 0.6985], ["Lu", 0.2506, 0.1037, 0.5169], ["O", 0.1719, 0.6182, 0.8137], ["O", 0.2866, 0.4991, 0.6004], ["H", 0.9092, 0.4065, 0.1983], ["H", 0.2182, 0.5618, 0.2371], ["H", 0.6708, 0.6961, 0.1958], ["H", 0.8947, 0.6483, 0.2086], ["H", 0.2354, 0.3335, 0.9022], ["H", 0.7262, 0.3414, 0.9145], ["H", 0.6177, 0.4092, 0.8659], ["H", 0.4832, 0.4217, 0.8796]]}, "definitions": "The barrier for holes is the channel's valence edge less the insulator's, and that for electrons is the insulator's conduction edge less the channel's. By our own rule, the glass's valence edge passes over one filled level for every 20 anions, which in oxides usually puts it 0.2 to 0.7 eV under the highest, and with nitrogen can put it further. Its conduction edge passes over up to as many empty levels that are spread over fewer than ten atoms.", "run_times": ["r²SCAN and HSE06 on the channel in our DFT code, 2 runs (3 to 12 atoms): 8 to 30 s each on 16 vCPUs (AMD EPYC, Intel Xeon).", "melt, quench and vibrations of the glass with PET-MAD, 6 runs (95 atoms): 1,756 to 2,484 s each on 4 vCPUs (AMD EPYC).", "r²SCAN relaxation of the glass in our DFT code, 6 runs (95 atoms): 167 to 783 s each on 16 vCPUs (AMD EPYC).", "levels of the glass in our DFT code, once with HSE06 and twice with dielectric-dependent PBE0, 6 runs (95 atoms): 409 to 747 s each on 16 vCPUs (AMD EPYC, Intel Xeon).", "melt and quench of the film with PET-MAD, 16 runs (112 atoms): 1,248 to 2,432 s each on 4 vCPUs (AMD EPYC).", "relaxation of the sheet on the film with PET-MAD and D3, 16 runs (148 atoms): 366 to 640 s each on 4 vCPUs (AMD EPYC).", "r²SCAN+rVV10 relaxation of the stack in our DFT code, 16 runs (148 atoms): 103 to 236 s each on 16 vCPUs (AMD EPYC, Intel Xeon)."]}